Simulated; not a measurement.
{"material": "amorphous Ca₆₃Ni₂₄Ta₁₃", "family": "amorphous metals", "design": {"base": "Ca", "second": "Ta", "second_percent": 13, "third": "Ni", "third_percent": 24, "fourth": null, "fourth_percent": 0}, "nominal_atomic_percent": {"Ca": 63.0, "Ni": 24.0, "Ta": 13.0}, "method": "One cell of this glass, which learned potentials quenched from the melt and DFT then relaxed. One cell's values scatter about the glass's. So fast a quench leaves more disorder than a real glass has, and the composition may really crystallise or unmix. VASP then calculated the cells in r²SCAN at one k-point, without spin. A cell counts as relaxed if no force is over 0.15 eV/Å. For the moduli, our DFT code relaxed the atoms of this cell further, to a tolerance of 0.01 eV/Å, in r²SCAN at one k-point, at VASP's volume and with spin treated as in VASP. No atom moved by more than 0.09 Å. Our DFT code then relaxed the atoms again under each of six strains, at ±1%. A cell gives no moduli if an atom then moves by over 0.15 Å. One k-point is coarse for a metal, so a finer mesh could move the moduli either way. The moduli are Voigt's averages, an upper bound. Neighbours are counted within the mean of their solid-angle shells, and their means are over the atoms. The mean bond length averages each kind of bond's median. The formation energy is from the elements' crystals and molecules, whose runs had their own cutoff and k-meshes, with no correction.", "check_against_measurements": {"summary": "Against measurements on amorphous metals, this method's mean error, and its root-mean-square error in a change, were: density 3% high and 9% (31 cases); Young's modulus 9% low and 17% (58 cases, and 2 with no value). Over amorphous materials of all sorts, they were 1% high and 2% for 50 bond lengths, and 1% high and 13% for 53 coordination numbers. No formation energy or thermal conductivity was compared. Magnetisations were compared almost only for alloys rich in Fe, Co and Ni. The spins start parallel, so a dilute alloy can keep a moment here and really be no ferromagnet, as Co₄₅Y₅₅ did, with 0.12 T. Moduli for which DFT relaxed the atoms under strain, as here, weren't compared with measurements. In those that were, a learned potential proposed how the atoms shift, which relaxes them less fully, and so gives stiffer values. So this record's method is probably further below measured moduli, on average, than that comparison shows.", "properties": {"density": {"bar": "missed, with an error in a change of 9%, against a bar of 5.5% and 80% for predicting no change", "least_change_taken_as_resolved": "10%"}, "Young's modulus": {"bar": "unchecked", "least_change_taken_as_resolved": "22%"}}}, "caution": "Some of these results are doubtful; see the notes after them.", "atoms_in_the_cell": {"Ca": 64, "Ni": 24, "Ta": 14}, "density_g_per_cm3": 3.455, "youngs_modulus_gpa": 23.178, "mean_coordination": 12.039, "mean_bond_length_angstrom": 3.44, "formation_energy_ev_per_atom": 0.068, "bulk_modulus_gpa": 22.778, "shear_modulus_gpa": 8.711, "failures": [], "structure_from_the_learned_potential": {"cubic_cell_side_angstrom": 14.746, "positions_angstrom": {"Ca": [[1.211, 6.023, 5.805], [8.922, 6.333, 11.505], [5.737, 6.802, 6.964], [4.649, 8.314, 14.301], [2.131, 7.836, 8.942], [12.635, 14.592, 8.266], [6.867, 5.183, 0.005], [6.368, 4.268, 3.691], [5.226, 7.248, 10.848], [4.028, 3.392, 12.469], [0.623, 12.418, 0.446], [7.665, 12.991, 7.498], [2.102, 10.581, 12.036], [11.795, 14.414, 2.721], [9.068, 2.166, 2.221], [2.844, 5.057, 1.214], [14.596, 13.807, 5.168], [12.483, 5.702, 12.348], [8.146, 9.944, 14.686], [7.651, 1.976, 12.677], [4.64, 11.419, 1.706], [10.4, 9.398, 11.852], [11.119, 11.364, 9.045], [0.489, 1.115, 13.914], [7.991, 9.406, 8.803], [0.677, 3.75, 11.271], [13.291, 8.78, 14.335], [10.36, 3.953, 14.286], [1.726, 0.168, 10.272], [5.977, 11.116, 11.964], [13.476, 5.218, 8.308], [3.955, 13.958, 13.452], [7.183, 4.15, 9.558], [11.287, 12.017, 5.771], [0.247, 2.234, 7.175], [4.258, 11.045, 8.678], [1.49, 6.849, 12.896], [7.625, 13.673, 0.349], [0.546, 11.838, 8.586], [5.98, 10.347, 5.337], [13.453, 8.602, 10.368], [9.912, 0.887, 5.629], [13.552, 9.047, 6.928], [3.432, 3.806, 8.535], [5.097, 1.89, 1.104], [5.512, 0.184, 10.023], [13.525, 10.729, 3.086], [1.966, 10.214, 5.222], [11.328, 11.783, 0.236], [2.367, 14.722, 2.61], [2.604, 3.064, 4.32], [6.864, 7.902, 2.494], [3.777, 7.233, 3.83], [12.291, 2.367, 10.815], [8.986, 11.178, 3.385], [3.461, 14.326, 6.653], [1.558, 8.895, 1.549], [10.176, 7.075, 0.748], [6.554, 2.251, 6.605], [13.338, 12.806, 12.056], [9.069, 13.041, 11.632], [6.311, 14.23, 3.945], [11.197, 0.642, 13.768], [9.326, 1.3, 9.353]], "Ni": [[11.685, 2.344, 3.876], [0.845, 6.768, 3.093], [9.421, 8.414, 3.266], [12.731, 1.52, 5.823], [9.252, 3.825, 4.573], [13.071, 3.139, 13.557], [11.323, 6.52, 9.737], [9.235, 3.09, 7.164], [14.425, 0.309, 1.855], [8.947, 6.667, 8.587], [8.68, 10.713, 6.257], [9.734, 3.643, 11.143], [10.781, 8.592, 9.032], [8.906, 5.058, 2.39], [13.186, 14.026, 0.22], [0.172, 6.523, 0.755], [7.652, 6.438, 4.575], [10.598, 9.48, 6.879], [11.762, 2.578, 7.888], [12.723, 5.329, 0.647], [14.272, 8.271, 4.322], [11.39, 9.203, 2.119], [13.721, 3.872, 5.114], [0.953, 2.649, 1.76]], "Ta": [[10.177, 6.23, 4.224], [10.343, 4.464, 8.917], [11.318, 4.042, 5.956], [8.75, 8.321, 5.704], [12.986, 7.188, 2.379], [14.505, 4.627, 2.82], [12.904, 6.228, 4.975], [11.507, 8.688, 4.606], [14.154, 1.876, 3.696], [11.568, 4.465, 2.738], [12.981, 2.518, 1.268], [10.978, 6.873, 7.053], [8.615, 5.343, 6.563], [0.074, 4.27, 14.677]]}}, "structure_relaxed_by_dft": {"cubic_cell_side_angstrom": 14.624, "positions_angstrom": {"Ca": [[1.256, 5.909, 5.799], [8.827, 6.268, 11.395], [5.365, 6.755, 7.35], [4.642, 8.285, 14.357], [1.999, 7.73, 8.969], [12.48, 14.487, 8.201], [6.818, 5.128, 14.543], [6.502, 4.441, 3.708], [5.078, 7.069, 11.017], [3.961, 3.298, 12.438], [0.64, 12.274, 0.381], [7.533, 12.888, 7.464], [2.089, 10.456, 11.978], [11.759, 14.226, 2.7], [8.978, 2.036, 2.212], [2.936, 5.031, 1.297], [14.504, 13.621, 5.276], [12.423, 5.679, 12.223], [8.049, 9.9, 0.05], [7.588, 1.97, 12.594], [4.609, 11.33, 1.779], [10.187, 9.372, 11.733], [10.873, 11.33, 8.939], [0.477, 1.039, 13.743], [7.822, 9.266, 8.693], [0.693, 3.734, 11.094], [13.306, 8.788, 14.091], [10.308, 3.888, 14.174], [1.694, 0.101, 10.182], [5.994, 10.911, 11.838], [13.328, 5.175, 8.223], [3.979, 13.789, 13.343], [7.065, 4.091, 9.493], [11.239, 11.918, 5.688], [0.218, 2.21, 7.099], [4.133, 10.974, 8.673], [1.55, 6.765, 12.825], [7.517, 13.592, 0.356], [0.434, 11.694, 8.559], [5.909, 10.089, 5.382], [13.222, 8.565, 10.214], [9.868, 0.918, 5.544], [13.47, 9.025, 6.77], [3.398, 3.642, 8.525], [5.009, 1.882, 1.193], [5.457, 0.201, 9.967], [13.525, 10.695, 3.095], [2.026, 10.229, 5.227], [11.209, 11.661, 0.233], [2.364, 14.446, 2.675], [2.726, 2.991, 4.339], [7.051, 7.693, 2.565], [3.914, 7.217, 3.958], [12.155, 2.341, 10.723], [8.784, 11.258, 3.417], [3.401, 14.231, 6.612], [1.574, 8.791, 1.618], [10.184, 7.076, 0.613], [6.451, 2.251, 6.456], [13.181, 12.673, 11.9], [8.934, 13.009, 11.555], [6.252, 14.131, 3.949], [11.118, 0.596, 13.665], [9.204, 1.297, 9.203]], "Ni": [[11.7, 2.289, 3.637], [1.01, 6.567, 3.067], [9.514, 8.634, 2.964], [12.626, 1.446, 5.66], [9.133, 3.784, 4.47], [13.008, 3.113, 13.435], [11.191, 6.464, 9.625], [9.05, 3.159, 7.007], [14.353, 0.258, 1.796], [8.859, 6.581, 8.532], [8.621, 10.664, 6.279], [9.615, 3.59, 11.031], [10.548, 8.523, 8.92], [8.987, 4.891, 2.176], [13.076, 13.82, 0.16], [0.234, 6.407, 0.768], [6.763, 6.942, 5.133], [10.545, 9.412, 6.767], [11.67, 2.599, 7.722], [12.675, 5.229, 0.644], [14.308, 8.133, 4.203], [11.523, 9.189, 1.925], [13.544, 3.77, 5.003], [1.075, 2.526, 1.767]], "Ta": [[9.933, 6.298, 4.062], [10.18, 4.425, 8.779], [11.134, 4.111, 5.804], [8.704, 8.33, 5.469], [12.975, 7.191, 2.312], [14.445, 4.511, 2.828], [12.837, 6.215, 4.912], [11.454, 8.61, 4.476], [14.218, 1.743, 3.682], [11.523, 4.538, 2.761], [12.944, 2.497, 1.31], [10.846, 6.835, 6.877], [8.403, 5.458, 6.406], [0.16, 4.165, 14.572]]}}, "notes_on_the_results": {"known_limit": "A later test found that the cells of amorphous Ca₆₃Ni₂₄Ta₁₃ have partly unmixed. On average, Ca is 92% of the atoms in a cell's richer half and 45% in the other, where a random mix would give about 71% and 55%. The means over the cells may therefore depend on their size, and needn't be a uniform film's."}, "run_times": ["tight r²SCAN relaxation in our DFT code, 6 runs (98 to 105 atoms): 130 to 329 s each on 16 vCPUs (AMD EPYC, Intel Xeon).", "r²SCAN relaxations in our DFT code at a strain of each sign, 17 runs (98 to 105 atoms): 159 to 553 s each on 16 vCPUs (AMD EPYC, Intel Xeon)."]}